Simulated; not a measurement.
{"material": "amorphous As₃₀Sb₁₅Ga₅Se₅₀", "nominal_atomic_percent": {"As": 30.0, "Ga": 5.0, "Sb": 15.0, "Se": 50.0}, "how_its_cells_were_made": "A learned potential (a NEP) cooled 6 melts of about 100 atoms (starting temperature 1200 K) at 0.7 K/ps, under 0.3 GPa, and another, PET-MAD, annealed them. VASP, in r²SCAN+rVV10 without spin, then relaxed each glass's atoms and volume at 0 K. The melts were cooled under a load, which was chosen to bring six trial glasses near their measured densities. So fast a quench leaves more disorder than a real glass has, and the composition may really crystallise or unmix.", "cells": 6, "density": {"method": "The volume that VASP's r²SCAN+rVV10 gave after the learned potential's quench.", "known_error": "It was about 4% under the measured density in 32 chalcogenide glasses and films.", "g_per_cm3": 4.82}, "thermal_conductivity": {"method": "Calculated by the harmonic theory of Allen and Feldman, in r²SCAN+rVV10 without spin, by our plane-wave PAW DFT code. That relaxed each cell's atoms again at its volume, to 0.003 eV/Å, and found its force constants by perturbation theory, at 420 eV and Γ. They were interpolated to 4×4×4 wavevectors, with the long-ranged forces of the Born charges. Those forces are left out in cells 1 and 4, where the filled and empty levels at that k-point, which may be a defect's, lie within 0.5 eV, and the levels there are smeared by 0.05 eV. A mode's diffusivity sums its couplings to the others by the heat flux, and we gave that sum's delta function a Gaussian's standard deviation of 0.37 to 0.38 meV, which is four spacings of the lower half of the modes. The modes have Bose–Einstein statistics, and the structure is frozen at every temperature. Anharmonicity, the long free paths of sound waves, any electrons' heat and a film's interfaces are left out.", "known_error": "It usually reads low, and it failed its check on changes. For about 35 chalcogenide glasses and films at room temperature, it gave a median of about 0.75 of the measured value, and 0.6 to 1.15 for eight in ten. Most bulk selenides read about 0.7, as did Ge₂Sb₂Te₅, the best-measured film, while one laboratory's films and two Te-rich glasses mostly read high. It followed the changes among bulk Ge–Ga–Se glasses, but among like tellurides it did worse than assuming none. Other temperatures are unchecked, and many such glasses soften or crystallise below 600 K.", "numerical_tests": "In tests on about ten chalcogenide cells, another k-point moved the value at 300 K by up to 4%, and the recommended 500 eV by about 1% at most. Leaving out the Born charges' forces lowered it by 2 to 6%. VASP's force constants, with our own sum, gave 7% more in one cell. Twice the atoms moved GeSe₂'s by −1 ± 3%.", "cautions": ["Some of these results are doubtful; see the notes after them."], "at_300_k_w_per_m_k": 0.152, "its_standard_error_over_the_cells": 0.002, "by_cell_at_300_k_w_per_m_k": {"1": 0.146, "2": 0.149, "3": 0.156, "4": 0.156, "5": 0.149, "6": 0.152}, "thermal_diffusivity_at_300_k_mm2_per_s": 0.111, "by_temperature_w_per_m_k": {"100 K": 0.137, "150 K": 0.145, "200 K": 0.149, "250 K": 0.151, "300 K": 0.152, "400 K": 0.153, "500 K": 0.153, "600 K": 0.153}, "notes_on_the_results": {"cautions": ["In cell 6, some interpolated modes away from Γ are imaginary, and are left out."]}}, "minimum_thermal_conductivity": {"method": "Cahill and Pohl's formula, for comparison, with the speeds of sound from Voigt's averages of VASP's r²SCAN+rVV10 elastic constants. For those a learned potential proposed how the ions follow a strain.", "known_error": "It reads high. For about 35 chalcogenides, the value at 300 K was a median 1.3 times the measured one, and 1.1 to 2.1 for eight in ten. Such cells' Young's moduli average about 14% under the measured ones, so the speeds are probably a little low.", "longitudinal_and_transverse_speeds_km_per_s": [2.35, 1.26], "at_300_k_w_per_m_k": 0.28, "at_high_temperature_w_per_m_k": 0.29}, "thermodynamics": {"method": "Our harmonic sums over the same r²SCAN+rVV10 modes of our DFT code, at constant volume.", "known_error": "They weren't checked against measurements. They leave out anharmonicity, expansion, the glass transition and the configurational entropy.", "heat_capacity_j_per_g_k": {"100 K": 0.213, "150 K": 0.251, "200 K": 0.269, "250 K": 0.279, "300 K": 0.284, "400 K": 0.29, "500 K": 0.293, "600 K": 0.294}, "vibrational_entropy_at_300_k_j_per_k_and_mole_of_atoms": 41.9, "zero_point_energy_mev_per_atom": 25.3}, "vibrations": {"method": "Our sums over the same harmonic r²SCAN+rVV10 modes and Allen–Feldman diffusivities of our DFT code, with the cells pooled. A participation ratio is 1 where all atoms share a mode's energy equally.", "known_error": "They weren't checked against measurements. In four cells of various glasses, VASP's wavenumbers agreed within about 5 cm⁻¹ (root mean square). So small a cell describes the lowest band poorly, and overstates a localised mode's participation ratio.", "columns": ["per cent of the modes", "their mean diffusivity in mm²/s", "per cent of the conductivity at 300 K", "their mean participation ratio at Γ", "per cent of the infrared intensity at Γ, by the Born charges of cells 2, 3, 5 and 6"], "by_wavenumber_per_cm": {"0 to 20": [2.3, 0.472, 10.4, 0.4, 0.6], "20 to 40": [8.5, 0.286, 23.1, 0.47, 1.7], "40 to 60": [11.1, 0.21, 21.9, 0.47, 3.0], "60 to 80": [11.6, 0.154, 16.7, 0.45, 4.2], "80 to 100": [10.2, 0.113, 10.8, 0.42, 4.7], "100 to 120": [7.7, 0.077, 5.4, 0.34, 5.9], "120 to 140": [4.7, 0.043, 1.9, 0.21, 5.2], "140 to 160": [2.7, 0.017, 0.4, 0.08, 4.2], "160 to 180": [3.7, 0.028, 0.9, 0.1, 11.6], "180 to 200": [6.7, 0.035, 2.1, 0.17, 15.6], "200 to 220": [8.5, 0.031, 2.3, 0.17, 13.2], "220 to 240": [8.7, 0.027, 2.0, 0.18, 13.1], "240 to 260": [8.7, 0.022, 1.6, 0.16, 10.7], "260 to 280": [4.0, 0.013, 0.4, 0.08, 5.0], "280 to 300": [0.7, 0.002, 0.0, 0.03, 1.3], "300 to 320": [0.1, 0.0, 0.0, 0.03, 0.1]}}, "dielectric_response": {"method": "Perturbation theory in r²SCAN+rVV10 by our DFT code, on one shifted k-point, with the ions' part from the harmonic modes at Γ. One soft mode can dominate that part in a cell, so these are medians over cells 2, 3, 5 and 6.", "known_error": "These weren't checked against measurements, and defect levels in a quenched cell's gap can inflate them. In 99 chalcogenide cells the electronic constant was a median 6% above that of a method in VASP, and the static one 9%. In cells 2, 3 and 6, the program warned that the k-points may be too few for this response.", "electronic_dielectric_constant": 9.91, "static_dielectric_constant": 19.9, "mean_born_charges_e": {"As": 0.96, "Ga": 2.55, "Sb": 2.79, "Se": -1.64}}, "run_times": ["r²SCAN+rVV10 relaxation, perturbation theory and Allen–Feldman sums in our DFT code, 2 runs (100 atoms): 3,364 to 3,411 s each on 16 vCPUs (AMD EPYC).", "r²SCAN+rVV10 relaxation, perturbation theory with a field and Allen–Feldman sums in our DFT code, 4 runs (100 atoms): 3,336 to 3,700 s each on 16 vCPUs (AMD EPYC)."]}